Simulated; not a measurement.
{"formula": "CaRh", "space_group": "Cmcm", "property": "Bader charges", "method": {"name": "r²SCAN, with Bader's analysis of the density", "program": "our DFT code", "known_error": "In our tests on over 100 crystals, our DFT code's and VASP's mean charges of an element differed by 0.01 e in the median, and by about 0.3 e at most, in perchlorates, where our DFT code's match a calculation with all the electrons."}, "notes": ["Sites are numbered by element in the order of the structure's list, and are given only where an element's atoms differ by 0.05 e or more.", "A Bader charge is not an oxidation state: in a salt it's usually smaller, and in an alloy it also counts how the atoms share the space.", "Our own script averages the atoms' charges, and gives any maximum of the density on a bond between two like atoms of a non-metal or metalloid to those atoms.", "Electrons between the atoms, as in an electride, count as an atom's unless the density has a maximum there."], "caution": "The crystal's structure or ground state is in some doubt; see the notes after the results.", "structure": {"cell": {"a": 8.618, "b": 7.109, "c": 5.362}, "sites": [["Ca", "8g", 0.184, 0.3433, 0.25], ["Rh", "4a", 0, 0, 0], ["Rh", "4c", 0, 0.6845, 0.25]], "relaxed_in": "r²SCAN", "starting_structure": "a calculated one from the Alexandria database"}, "values": {"mean_charges_e": {"Ca": 1.27, "Rh": -1.27}, "charges_of_unlike_sites_e": {"Rh1": -1.02, "Rh2": -1.52}, "mean_basin_volumes_Å3": {"Ca": 13.9, "Rh": 27.2}}, "ground_state": {"method": "r²SCAN", "program": "our DFT code", "energy_above_hull_meV_per_atom": 48, "magnetic_order": "antiferromagnetic", "kind_of_order_is_decided_in_this_method": false}, "notes_on_the_results": {"notes": ["The remaining notes are on the crystal's structure and ground state.", "The magnetic order is undecided, since the lowest states are too close to rank with confidence. DFT often gives a metal weak moments that the real one lacks, so this one's may not be real."]}, "run_times": {"this_property": ["Our DFT code, r²SCAN single point with Bader charges (16 atoms, 288 k-points, spin-polarised): 42 s on 16 vCPUs (AMD EPYC)."]}}